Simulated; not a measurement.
{"what": "the Br 3d, Si 2p and N 1s XPS lines at a defect", "defect": "a dangling bond on Si, backed by three N", "passivant": "Br", "place": "2.0 Å into the amorphous Si₃N₄ from interface 1, Si₃N₄ under SiO₂", "stack": "SiO₂ on Si₃N₄", "series": ["XPS lines: one dangling bond's passivants (at H95, a dangling bond on Si, backed by three N) in a stack of SiO₂ on Si₃N₄, by the passivant", "XPS lines: Br on the dangling bonds in a stack of SiO₂ on Si₃N₄"], "model": "The clean cell has 264 atoms and is 11.3 × 11.3 Å in the plane. It repeats 14 Å of amorphous Si₃N₄ and 12 Å of amorphous SiO₂, with no vacuum. The two glasses are one small, fully bonded network, of about 2.8 g/cm³ in the nitride and 2.3 in the oxide. 7% of the nitride's atoms are H, which its band edges and permittivity leave out. The cell is one of 48 networks that were annealed by switching bonds under a model of springs, with 11 H atoms on chosen sorts of site. The learned potential PET-MAD relaxed the lowest, and r²SCAN chose among eight for a low energy, a clean gap and a usual density. The cell was aged until 47 anneals and pushes with PET-MAD proposed nothing that r²SCAN put 0.01 eV lower. r²SCAN then relaxed its atoms and its period. A real interface has many local structures, and this is only one.", "method": "XPS binding energies by ΔSCF in VASP 6.6.1, with plane waves to 420 eV and PAW potentials, in the screened hybrid HSE06, the meta-GGA r²SCAN and the GGA PBEsol, each self-consistent. A binding energy is the total energy with one core electron taken from one atom, less the ground state's, with the atoms held. The valence electrons relax about the hole. The hole is spherical and has no spin, and the other core electrons are frozen, so there are no multiplets, spin–orbit splittings, satellites or widths. The structures were relaxed beforehand in our DFT code's HSE06. The runs have the one k-point (¼, ¼, ¼). The electron leaves the cell, and the hole's periodic images are removed by this study's own solution of Komsa and Pasquarello's model, with the layers' calculated optical permittivities. That leaves a lone hole at its nearest interface, with the thick layer on each side going on for ever, and with any layer of under 8.5 Å between them as it is. No layer has free carriers. The defect has the lowest form that a search found near its site, from starts that were built by rule or proposed by learned potentials. It's named as it was built, and its bonds show what it became. Only a few of the added and near atoms have a hole. Most near ones were picked for a bond to an added atom or for the largest change of their potential in our DFT code, so they aren't typical. Each charge has the spin that a search for lower electronic states found in our DFT code, and keeps it with the hole. Of the charges that stayed at the defect, those given are up to three that HSE06 has lowest as the Fermi level crosses the gap of amorphous Si₃N₄, with the one at its top, and the neutral one of a bare O vacancy. None under −4 was tried, and those over +4 only for some impurities and added protons. The defect's own images are removed by that model too, with static permittivities, and its cell is lined up with the clean stack at the far atoms. The PAW files are Br_GW, H, N, O and Si_GW. VASP's warning from BRMIX comes once, as a charged cell's run starts from neutral atoms' densities, and is harmless there. Where mixing didn't settle, a run went on by direct minimisation, and any error from FEXCP is that first try's.", "known_errors": "Against measurements, this study's HSE06 values (r²SCAN's at metals) were off on average by 0.32 eV (28.4%) in 55 shifts of atoms at interfaces or defects (with the right sign in 50 of the 51 of 0.3 eV or more), 0.33 eV (12.1%) in 16 shifts between layers (with the right sign in 16 of the 16 of 0.3 eV or more) and 0.42 eV (42% of a typical shift of 1 eV) in 38 lines counted from another element's or from a metal's Fermi level. Our marks are 25% with nine right signs in ten for each of the first two groups, and 0.5 eV for the third. By those, the first misses. Without GeO₂'s values, whose miss led us to change Ge's PAW file, the first group was 0.29 eV (26.6%) off, and the first misses. 49 more measured values have no calculated one. A measured peak's assignment to a bonding is itself often inferred, and some were measured on another shell, as Ga's and Ge's 3d. Of the shifts in the first two groups, Si's 36 were 0.20 eV (10.8%) off. As a test of the frozen core, HSE06's shifts between gas molecules were set against all-electron ΔSCF in PySCF: Br 3d wasn't tested; Si 2p was, on average over 5 shifts, 0.26 eV (12%) too large; N 1s was, on average over 5 shifts, 0.07 eV (2%) off. In r²SCAN, a cell of twice the area moved six shifts in three clean stacks by up to 0.04 eV (4% of a shift of 1 eV), and a 4 × 4 mesh of k-points by up to 0.01. A shift between two layers includes this model's interface dipole. Its error can only be judged from the band offsets, which have the functional's own error too. In our DFT code's HSE06 its barrier for holes from amorphous Si₃N₄ into amorphous SiO₂, as a mean over its interfaces, is 0.28 eV (11%) under one laboratory's measurement. Over this study's defects the size checks average 0.02, 0.03 and 0.07 eV at charges 0, ±1 and ±2 (about 9, 3 and 6% of the initial-state changes), though far-reaching forms have none. At ±3 and ±4, where few have one, the correction for the defect's images averages 0.4 eV (25%). No higher charge has one, so those are the least sure. ", "conventions": "A shift is positive where the binding energy is higher, and counts from a layer's mean line in the clean stack: Si 2p and N 1s from that of the amorphous Si₃N₄. A mean line is that of the layer's regular inner atoms, with their mean initial state and the mean screening of up to three of them. A shift's initial-state part is that of the core's Kohn–Sham level in the ground state, and its final-state part is the rest, which comes from how the hole is screened. Each binding energy is calculated as a difference from the same line in a gas, and put on an absolute scale by the measured Br 3d₅/₂ at 77.19 eV in HBr (as given in Jolly and Perry, Lawrence Berkeley Laboratory report LBL-2565, 1974, on an old scale that is probably about 0.2 eV low), Si 2p at 107.3 eV in SiH₄ (as given in Ozaki, arXiv:1607.05544, 2016) and N 1s at 405.56 eV in NH₃ (as given in Huang, J. Chem. Theory Comput., 20, 7990, 2024). A shift uses no measured value. The valence edge of amorphous Si₃N₄ is its bulk's, at the layer's middle in the clean stack, in each functional's own bands, and a crystal's includes spin–orbit coupling. Its distance from this cell's last filled level is our DFT code's, with r²SCAN's for PBEsol. A measurement from the Fermi level is higher by that level's height over the edge. An IAO charge is an atom's charge in our DFT code's intrinsic atomic orbitals, in HSE06, without the hole. Atoms keep their numbers in the clean stack. A depth counts from the plane that divides two layers, which an interface's own atoms can lie on either side of. Both interfaces are Si₃N₄ under SiO₂. Added atoms follow the last. A change is an atom's binding energy with the defect, less its own in the clean stack. Places in Å count from the defect's centre, with z across the layers.", "mean_lines_of_the_clean_stack": [{"line": "Si 2p", "layer": "amorphous Si₃N₄", "inner_atoms": 32, "of_which_a_hole_counts_in_the_mean": 3, "shift_eV": "the zero", "Si 2p binding energy from the valence edge of amorphous Si₃N₄, eV": {"HSE06": 100.42, "r²SCAN": 100.98, "PBEsol": 101.09}, "standard_deviation_of_their_initial_state_shifts_in_PBEsol_eV": 0.3, "slope_of_the_layer's_initial_state_shifts_along_z_in_PBEsol_eV_per_nm": 0.0, "part of the line that is screening by the other layers, in the continuum model, eV": 0.04}, {"line": "N 1s", "layer": "amorphous Si₃N₄", "inner_atoms": 42, "of_which_a_hole_counts_in_the_mean": 3, "shift_eV": "the zero", "N 1s binding energy from the valence edge of amorphous Si₃N₄, eV": {"HSE06": 395.91, "r²SCAN": 396.47, "PBEsol": 396.85}, "standard_deviation_of_their_initial_state_shifts_in_PBEsol_eV": 0.38, "slope_of_the_layer's_initial_state_shifts_along_z_in_PBEsol_eV_per_nm": 0.0, "part of the line that is screening by the other layers, in the continuum model, eV": 0.05}, {"line": "Si 2p", "layer": "amorphous SiO₂", "inner_atoms": 17, "of_which_a_hole_counts_in_the_mean": 3, "shift_eV": {"HSE06": 1.57, "r²SCAN": 1.61, "PBEsol": 1.51}, "Si 2p binding energy from the valence edge of amorphous Si₃N₄, eV": {"HSE06": 101.99, "r²SCAN": 102.59, "PBEsol": 102.6}, "standard_deviation_of_their_initial_state_shifts_in_PBEsol_eV": 0.21, "slope_of_the_layer's_initial_state_shifts_along_z_in_PBEsol_eV_per_nm": 0.02, "part of the line that is screening by the other layers, in the continuum model, eV": -0.1}], "the_same_atoms_in_the_clean_stack": [{"atom": "Si94", "place": "2.0 Å into the amorphous Si₃N₄ from interface 1", "bonds_angstrom": {"H95": 1.469, "N82": 1.712, "N28": 1.715, "N33": 1.757}, "iao_charge": 1.28, "Si 2p shift, eV": {"HSE06": -0.16, "r²SCAN": -0.14, "PBEsol": -0.13}, "parts_of_PBEsol's_shift_eV": {"initial_state": -0.42, "final_state": 0.29}}, {"atom": "N88", "place": "4.2 Å into the amorphous Si₃N₄ from interface 1", "bonds_angstrom": {"H89": 1.008, "Si151": 1.706, "Si156": 1.714}, "bond_angles_degrees": [115, 118, 126], "iao_charge": -1.05, "N 1s shift, eV": {"HSE06": 0.5, "r²SCAN": 0.54, "PBEsol": 0.47}, "parts_of_PBEsol's_shift_eV": {"initial_state": -0.08, "final_state": 0.55}}], "with_the_defect": [{"charge": "0", "net_spin_moment_mu_B": 0, "Fermi levels at which our DFT code's HSE06 has it lowest of the charges that stayed at the defect, in eV over the valence edge of amorphous Si₃N₄ where that layer comes nearest, in a gap of 4.44 eV": [0.0, 4.44], "place": "2.6 Å into the amorphous Si₃N₄ from interface 1", "new_bonds_angstrom": {"Si94–Br265": 2.2}, "atoms_with_a_hole": [{"atom": "Br265", "which": "added", "place": "3.1 Å into the amorphous Si₃N₄ from interface 1", "bonds_angstrom": {"Si94": 2.204}, "iao_charge": -0.19, "Br 3d₅/₂ binding energy from the valence edge of amorphous Si₃N₄, eV": {"HSE06": 68.27, "r²SCAN": 68.89, "PBEsol": 69.1}}, {"atom": "Si94", "which": "bonded to the added Br", "place": "2.0 Å into the amorphous Si₃N₄ from interface 1", "bonds_angstrom": {"N82": 1.703, "N28": 1.704, "N33": 1.74, "Br265": 2.204}, "iao_charge": 1.35, "Si 2p shift, eV": {"HSE06": 0.47, "r²SCAN": 0.47, "PBEsol": 0.43}, "parts_of_PBEsol's_shift_eV": {"initial_state": 0.37, "final_state": 0.06}, "change_eV": {"HSE06": 0.63, "r²SCAN": 0.62, "PBEsol": 0.57}, "parts_of_PBEsol's_change_eV": {"initial_state": 0.79, "final_state": -0.22}}, {"atom": "N88", "which": "3.1 Å from the defect's centre", "place": "4.2 Å into the amorphous Si₃N₄ from interface 1", "bonds_angstrom": {"H89": 1.007, "Si151": 1.697, "Si156": 1.698}, "bond_angles_degrees": [114, 116, 130], "iao_charge": -1.06, "N 1s shift, eV": {"HSE06": 0.1, "r²SCAN": 0.13, "PBEsol": 0.07}, "parts_of_PBEsol's_shift_eV": {"initial_state": -0.39, "final_state": 0.46}, "change_eV": {"HSE06": -0.4, "r²SCAN": -0.41, "PBEsol": -0.4}, "parts_of_PBEsol's_change_eV": {"initial_state": -0.31, "final_state": -0.09}}], "near_atoms_angstrom": {"Si94": [0.85, 0.4, 0.57], "Br265": [-0.85, -0.4, -0.57], "N33": [2.03, -0.89, 0.63], "N28": [1.74, 1.55, -0.3], "N82": [0.44, 1.05, 2.09], "H89": [0.28, -2.3, -1.18], "O196": [-2.19, 1.68, 0.79], "Si151": [2.42, -1.42, -1.01], "H83": [0.92, 1.93, 2.19], "N88": [1.19, -2.42, -1.61], "O209": [-1.72, -0.34, 2.73], "Si111": [2.38, 1.47, -1.9], "Si110": [-0.75, 0.86, 3.32], "N27": [2.73, -0.18, -2.25], "Si109": [3.31, -0.51, 1.73], "Si106": [-3.32, 2.05, -0.35], "Si128": [3.32, 2.09, 0.27], "N64": [-3.56, 1.06, -1.74], "N72": [4.17, 0.89, 1.2]}, "PBEsol's initial-state changes of the near atoms' lines, with no hole, eV": {"Si94 2p": 0.79, "N33 1s": 0.18, "N28 1s": 0.12, "N82 1s": 0.18, "O196 1s": -0.13, "Si151 2p": 0.0, "N88 1s": -0.31, "O209 1s": -0.01, "Si111 2p": 0.05, "Si110 2p": 0.07, "N27 1s": 0.03, "Si109 2p": 0.07, "Si106 2p": 0.03, "Si128 2p": 0.04, "N64 1s": 0.0, "N72 1s": 0.0}}], "agreement_of_the_functionals_on_the_changes": {"margin": 0.1, "all methods": {"on_each_atom's_sign": {"agree": 2, "disagree": 0}, "on_each_pair's_order": {"agree": 1, "disagree": 0}}, "r²SCAN against HSE06": {"on_each_atom's_sign": {"agree": 2, "disagree": 0}, "on_each_pair's_order": {"agree": 1, "disagree": 0}, "mean_difference": -0.01, "mean_absolute_difference_as_percent_of_the_mean_size": 1.9, "mean_absolute_difference_in_changes_between_atoms_as_percent_of_their_mean_size": 0.0}, "PBEsol against HSE06": {"on_each_atom's_sign": {"agree": 2, "disagree": 0}, "on_each_pair's_order": {"agree": 1, "disagree": 0}, "mean_difference": -0.03, "mean_absolute_difference_as_percent_of_the_mean_size": 5.8, "mean_absolute_difference_in_changes_between_atoms_as_percent_of_their_mean_size": 5.8}}, "median minutes for one hole on 32 CPUs, with each functional starting from the last one's orbitals": {"PBEsol": 3.3, "r²SCAN": 3.8, "HSE06": 16.7}, "run_times": ["single points of the ground state in VASP, in PBEsol, then r²SCAN, then HSE06, 2 runs (264 atoms): 1,970 to 3,114 s each on 32 vCPUs (AMD EPYC, Intel Xeon).", "single points with a core hole in VASP, in PBEsol, then r²SCAN, then HSE06, 14 runs (264 atoms): 1,031 to 1,923 s each on 32 vCPUs (AMD EPYC, Intel Xeon)."]}